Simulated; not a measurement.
{"formula": "ZnPtAsO6", "space_group": "P-31c", "property": "orbital make-up of the electronic states", "method": {"name": "r²SCAN, with Löwdin's projections of the states", "program": "our DFT code", "known_error": "In our tests on 61 crystals, our DFT code and VASP agreed within 0.05 eV on a centre and 1 point on a share nine times in ten, but another choice of orbitals often changes a share by 10 to 60% of itself, and typically moves a centre by 0.1 eV, or by 0.3 for an early metal's d and 0.7 for a metal's p."}, "notes": ["Our DFT code projects the states on free atoms' orbitals, made orthogonal by Löwdin's method, and our own script averages over energy, so counts and shares are approximate.", "A shell's centre is the mean energy of the middle 80% of its filled states, over all its element's atoms, and its marks are the means around their 10% and 90% points. Its count includes its share of the bonds, so a formally empty shell has one too.", "What a shell has below the lowest energy that is counted, as in the 2s bands of N, O and F, is left out, so its count can be short.", "In our tests against measurement (in arXiv:1505.05245 and arXiv:2007.11150), r²SCAN put the d states of Zn and Cd 1.6 to 3.2 eV too high.", "Energies are from the Fermi level, and states are counted down to −12 eV, or −17 for Zn 3d and As 4s. A shell may have gaps between its marks, so its centre is a mean and needn't be a level. Weight in a distant band can pull a mark far out, and the centre too.", "Densities of states are of both spins, and are converged to about 5%, except beside narrow peaks and in dips. Those at the Fermi level are averaged over about 0.1 eV, so beside a steep edge they take in its tail.", "The rest of the states lies in shells that aren't named, such as most elements' outer s, or in no orbital, as between the atoms. Most metals' empty p shells aren't projected on, so their neighbours' counts and shares take in part of that weight.", "These states are calculated without spin–orbit coupling, which would split Pt 5d.", "The remaining notes are on the crystal's structure and ground state.", "Without a U, r²SCAN can turn an insulating oxide or halide with moments into a metal.", "r²SCAN can give a metal moments that are too large, or that the real one lacks, and can choose the wrong order."], "caution": "The crystal's structure or ground state is in some doubt; see the notes after the results.", "values": {"filled_shells": {"Zn 3d": {"electrons_per_atom": 9.9, "centre_eV": -4.7, "lower_mark_eV": -5.9, "upper_mark_eV": -2.9}, "Pt 5d": {"electrons_per_atom": 7.4, "centre_eV": -4.27, "lower_mark_eV": -7.4, "upper_mark_eV": -0.6}, "As 4s": {"electrons_per_atom": 0.7, "centre_eV": -9.75, "lower_mark_eV": -10.4, "upper_mark_eV": -4.4}, "As 4p": {"electrons_per_atom": 1.1, "centre_eV": -6.2, "lower_mark_eV": -7.6, "upper_mark_eV": -2.8}, "O 2p": {"electrons_per_atom": 4.9, "centre_eV": -3.64, "lower_mark_eV": -7.2, "upper_mark_eV": -0.9}}, "states_at_the_fermi_level_per_eV_per_atom": 0.36, "mean_states_per_eV_per_atom_in_ranges_from_the_fermi_level": {"−1.5 to 0 eV": 0.58, "−0.3 to 0 eV": 0.58, "0 to 0.3 eV": 0.29, "0 to 1.5 eV": 0.074}, "shares_at_the_fermi_level_percent": {"O 2p": 69, "Pt 5d": 27, "Zn 3d": 1, "As 4p": 1, "the rest": 2}, "states_at_the_fermi_level_per_eV_per_atom_of_its_element": {"Zn 3d": 0.035, "Pt 5d": 0.87, "As 4s": 0.009, "As 4p": 0.019, "O 2p": 0.37}}, "structure": {"cell": {"a": 4.986, "c": 8.746}, "sites": [["Zn", "2b", 0, 0, 0], ["Pt", "2c", "1/3", "2/3", 0.25], ["As", "2d", "2/3", "1/3", 0.25], ["O", "12i", 0.0201, 0.3638, 0.634]], "relaxed_in": "r²SCAN", "starting_structure": "a calculated one from the Alexandria database"}, "ground_state": {"method": "r²SCAN", "program": "our DFT code", "energy_above_hull_meV_per_atom": 66, "magnetic_order": "ferromagnetic"}, "notes_on_the_results": {"notes": ["Within 1.5 eV of the Fermi level the density of states, per eV and atom and averaged over about 0.1 eV, is highest (0.87) at −1.40 eV. Within 1.5 eV of the Fermi level it is lowest (0.000) at the upper end of that range.", "The remaining notes are on the crystal's structure and ground state.", "The Pt ions lie on a symmetry axis and, by a rough count from the net moment, may have their d level partly filled. Uniform strains that split it led to no clearly lower state, but no run started from a Jahn–Teller distortion that alternates from ion to ion. So r²SCAN could have missed a gap that needs such a distortion, or an order of the orbitals or charges.", "Spin–orbit coupling takes the ground state's density of states at the Fermi level from 0.36 to 0.49 per eV per atom."]}, "run_times": {"this_property": ["Our DFT code, r²SCAN single point with density of states (18 atoms, 256 k-points, 1,800-point k-mesh for the density of states, spin-polarised): 42 s on 16 vCPUs (AMD EPYC)."]}}